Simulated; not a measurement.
{"property": "hyperfine couplings of a paramagnetic defect, as ESR and ENDOR would see them", "host": "zinc-blende GaP", "formula": "GaP", "defect": "Mg on a site of Ga next to Zn on a site of Ga", "symbol": "Mg_Ga–Zn_Ga", "charge": -1, "spin_S": "1/2", "method": "Every coupling is calculated by DFT, and not measured, in the plane-wave PAW program VASP 6.6.1 (a patched build), with the tensors as in Szász, Hornos, Marsman and Gali (Phys. Rev. B 88, 075202). Each is under its method's name: the screened hybrid HSE06; DD-PBE0, an unscreened hybrid with a share of 1/ε∞ = 0.107 of exact exchange (with ε∞ from r²SCAN in our DFT code); the meta-GGA r²SCAN; or the GGA PBEsol. With less exact exchange a trapped carrier tends to spread further. The cell has 216 sites, on r²SCAN's lattice from our DFT code, with one mean-value k-point, a cutoff of 405 eV and the PAW files Ga_GW, Mg_pv, P_GW and Zn_GW. The starting structure and the spin came from an earlier search over sites, shapes and spins, in r²SCAN and HSE06 in our DFT code. HSE06 relaxed it at that spin, aiming at forces under 0.05 eV/Å. Each method was then made self-consistent at that one structure and spin, from HSE06's orbitals. To show the one k-point's error, which is probably smaller in the hybrids, PBEsol was also run on a 2×2×2 Monkhorst–Pack mesh. It leaves out the frozen core's polarisation at Ga, Mg, P and Zn. No quadrupole coupling is given for Ga, as the field gradient there depends too much on the PAW file or on spin–orbit coupling. The calculation is scalar-relativistic, with no spin–orbit coupling, and so has no g shift and no orbital term. It has no vibrations either. Nuclear spins, moments and abundances are from EasySpin's table, after Stone (IAEA INDC(NDS)-0658 and 0650). For Zn the quadrupole moment is from Stone's later table (INDC(NDS)-0833).", "lab_check": "For nuclei other than transition-metal guests' own, the method passed its check against 73 measured couplings of 45 centres: HSE06's median error in a coupling's size was 7%, with 65 within 30%. DD-PBE0's was 7%, r²SCAN's 10% and PBEsol's 19%. HSE06's median error in 16 measured quadrupole couplings' sizes was 8%, and 58 of 71 centres had the point group of their source's model. Signs weren't checked, and many of the measured values were read from abstracts or from others' tables. Another 8 measured centres have no finished calculation.", "known_error": "In tests in HSE06 on a few centres, the largest coupling of the atom with the most spin changed by up to 7% in a cell twice as large (5 centres, in SiC, AlN, Si₃N₄ and HfO₂), by up to 3% with a higher cutoff and finer grids (9 centres), and by under 1% when relaxed further (10). In the first two of those tests, weaker couplings changed by up to 11% and 6%. All of those were at the Γ point. For five more centres in smaller cells of InGaZnO₄, In₂O₃ and ZnO, three of them at a mean-value point, the higher cutoff and finer grids changed none by over 4%. In narrower gaps the spin reaches further, and the errors are larger: for Se⁺ in Si, in PBEsol, 512 sites on a mesh changed the nearest Si's coupling by about 20%, and a weaker one by over a factor of two. Each PAW file was tested on a few small radicals or free ions, against all-electron X2C in PySCF in the same functional, with the coupling's operator by our own code. Each isotope below has VASP's error in a for the worst test with s-like spin, and for the worst with pure p or d spin, whose a comes from polarisation alone, where there was such a test. Those errors are percentages of the all-electron HSE06 value, and a positive one lies on the side away from zero. With p or d spin, much of r²SCAN's and PBEsol's difference from HSE06 in a is this error in the core's treatment, so b and the atoms' spins compare the functionals more fairly. The field gradients weren't tested in that way. Quadrupole couplings of B, Zn, Ga, Ge and In may be somewhat off. Searching 61 defects again, with three times the random moves, found a lower state at 7 of their 183 stable charges (4%).", "definitions": "Couplings are for H = S·A·I, with the state's whole spin S, and include the sign of the isotope's magnetic moment. The isotropic part a is the contact term. The axial part b is half of the dipolar principal value of largest size, so an axial tensor has a + 2b along its axis and a − b across it. At g = 2, 28.0 MHz splits a line by 1 mT. Vzz is the electric field gradient's principal value of largest size, and η is |Vxx − Vyy|/|Vzz|. In the methods other than HSE06, b and Vzz are from the principal values whose axes lie nearest to HSE06's. An atom's spin is the net spin, in electrons, of all the space that is nearer to it than to any other atom, so a vacancy's is shared among its neighbours. The parts by angular momentum are those within its PAW sphere, which misses much of a diffuse orbital and can take in some of a neighbour's. Places are in Å from the defect's middle. They and the axes are in the Cartesian frame of the primitive cell below. A small v is a vacancy.", "notes": ["In HSE06 13% of the net spin lies on the half of the cell's atoms that are furthest from the defect and from its main spins, so its couplings probably depend on the cell's size.", "In PBEsol on the mesh a level is partly filled, or a filled one lies above an empty one, so there the state isn't a gapped ground state at this spin."], "structure_in_HSE06": {"in_words": "One Mg lies on a 4-fold site of Ga, with 4 P at 2.45 to 2.52 Å. One Zn lies on a 4-fold site of Ga, with 4 P at 2.34 to 2.40 Å. Those two atoms are 3.79 Å apart.", "atoms_as_element_x_y_z_spin": ["Mg 1.34 -0.03 -1.34 0.04", "Zn -1.34 0.03 1.34 0.03", "P 0.03 1.34 2.71 0.01", "P -2.71 1.34 -0.04 0.01", "P -0.09 -1.53 0.09 0.31", "P -2.69 -1.42 2.69 0.14", "P -0.05 1.38 -2.79 0.01", "P 2.79 1.38 0.05 0.01", "P 2.77 -1.46 -2.77 0.05"]}, "spin_on_all_atoms_by_element": {"HSE06": {"Ga": 0.04, "Mg": 0.04, "P": 0.89, "Zn": 0.03}, "DD-PBE0": {"Ga": 0.07, "Mg": 0.03, "P": 0.87, "Zn": 0.03}, "r²SCAN": {"Ga": 0.05, "Mg": 0.03, "P": 0.89, "Zn": 0.03}, "PBEsol": {"Ga": 0.1, "Mg": 0.03, "P": 0.85, "Zn": 0.03}, "PBEsol on the mesh": {"Ga": 0.1, "Mg": 0.03, "P": 0.85, "Zn": 0.03}}, "isotopes": {"⁶⁷Zn": {"I": "5/2", "γ/2π_MHz/T": 2.669, "Q_barn": 0.122, "natural_abundance_percent": 4.1, "tests_on_radicals": {"with s-like spin": {"all_electron_a_in_HSE06_MHz": 577, "VASP's_error_percent": {"HSE06": -2, "r²SCAN": -1, "PBEsol": 0}}, "VASP's_error_in_b_in_HSE06_percent": 3}}, "²⁵Mg": {"I": "5/2", "γ/2π_MHz/T": -2.608, "Q_barn": 0.199, "natural_abundance_percent": 10.0, "tests_on_radicals": {"with s-like spin": {"all_electron_a_in_HSE06_MHz": -177, "VASP's_error_percent": {"HSE06": 0, "r²SCAN": -6, "PBEsol": 0}}, "VASP's_error_in_b_in_HSE06_percent": 1}}, "³¹P": {"I": "1/2", "γ/2π_MHz/T": 17.251, "natural_abundance_percent": 100.0, "tests_on_radicals": {"with s-like spin": {"all_electron_a_in_HSE06_MHz": 1159, "VASP's_error_percent": {"HSE06": 2, "r²SCAN": -4, "PBEsol": 3}}, "with pure p spin": {"all_electron_a_in_HSE06_MHz": 131, "VASP's_error_percent": {"HSE06": 14, "r²SCAN": -21, "PBEsol": 31}}, "VASP's_error_in_b_in_HSE06_percent": -1}}, "⁶⁹Ga": {"I": "3/2", "γ/2π_MHz/T": 10.248, "Q_barn": 0.171, "natural_abundance_percent": 60.108, "tests_on_radicals": {"with s-like spin": {"all_electron_a_in_HSE06_MHz": 1783, "VASP's_error_percent": {"HSE06": 1, "r²SCAN": -4, "PBEsol": 1}}, "with pure p spin": {"all_electron_a_in_HSE06_MHz": -310, "VASP's_error_percent": {"HSE06": 6, "r²SCAN": 39, "PBEsol": 2}}, "VASP's_error_in_b_in_HSE06_percent": 3}}}, "about_the_shells": "No symmetry was imposed on the runs. The approximate point group has those of the crystal's operations that keep the nearby atoms within 0.07 Å (0.2 Å in a flexible network, if its bonds match), and the main spins and their couplings within 15%, in HSE06 or on a mesh if one was run. Spins and tensors are averaged over it, since the supercell and its k-point often have less symmetry than the defect. Where they split like nuclei by more than that, the group found is too low. A shell is the nuclei of one element that lie about as far from the defect's middle and whose principal values match within about 5% of the largest, by symmetry or by chance. Its values are their mean, and its place, neighbours and axis are those of one of them. Only the defect's own atoms, those with the most spin and the most strongly coupled are given, and none that lies nearly as close to the defect's image in the next cell. The values are for one frozen structure, whose spin can be gathered on fewer atoms than ESR finds. A real centre that hops or tunnels between like distortions shows their average, and one on another of the host's sites may differ.", "approximate_point_group": "Cs", "shells": [{"nucleus": "⁶⁷Zn", "count": 1, "role": "the defect's own", "place_Å": "-1.34 0.03 1.34", "from_the_nearest_atom_with_the_most_spin_Å": 2.36, "neighbours": "4 P at 2.34 to 2.40 Å", "spin_on_each_atom": {"HSE06": 0.03, "DD-PBE0": 0.028, "r²SCAN": 0.027, "PBEsol": 0.026, "PBEsol on the mesh": 0.026}, "spin_in_its_sphere_in_HSE06": {"s": -0.004, "p": 0.012, "d": 0.013}, "isotropic_a_MHz": {"HSE06": -18.5, "DD-PBE0": -12.7, "r²SCAN": -13.0, "PBEsol": -6.05, "PBEsol on the mesh": -5.69}, "axial_b_MHz": {"HSE06": 3.44, "DD-PBE0": 3.02, "r²SCAN": 2.96, "PBEsol": 2.49, "PBEsol on the mesh": 2.15}, "principal_values_in_HSE06_MHz": [-23.6, -20.3, -11.6], "axis_of_b_in_HSE06": "-0.71 0.04 0.71", "quadrupole_coupling_eQVzz/h_MHz": {"HSE06": 11.9, "DD-PBE0": 10.7, "r²SCAN": 10.6, "PBEsol": 9.28, "PBEsol on the mesh": 8.61}, "η_in_HSE06": 0.3}, {"nucleus": "²⁵Mg", "count": 1, "role": "the defect's own", "place_Å": "1.34 -0.03 -1.34", "from_the_nearest_atom_with_the_most_spin_Å": 2.52, "neighbours": "4 P at 2.45 to 2.52 Å", "spin_on_each_atom": {"HSE06": 0.04, "DD-PBE0": 0.034, "r²SCAN": 0.034, "PBEsol": 0.029, "PBEsol on the mesh": 0.027}, "spin_in_its_sphere_in_HSE06": {"s": -0.001, "p": 0.007, "d": 0.003}, "isotropic_a_MHz": {"HSE06": 2.15, "DD-PBE0": 1.4, "r²SCAN": 0.42, "PBEsol": 0.14, "PBEsol on the mesh": 0.05}, "axial_b_MHz": {"HSE06": -1.34, "DD-PBE0": -1.08, "r²SCAN": -1.06, "PBEsol": -0.83, "PBEsol on the mesh": -0.72}, "principal_values_in_HSE06_MHz": [3.5, 3.48, -0.53], "axis_of_b_in_HSE06": "-0.61 -0.51 0.61", "quadrupole_coupling_eQVzz/h_MHz": {"HSE06": 5.25, "DD-PBE0": 4.25, "r²SCAN": 4.21, "PBEsol": 3.33, "PBEsol on the mesh": 3.04}, "η_in_HSE06": 0.28}, {"nucleus": "³¹P", "count": 1, "role": "the one with the most spin in HSE06", "place_Å": "-0.09 -1.53 0.09", "neighbours": "2 Ga at 2.32 Å, 1 Zn at 2.36 Å and 1 Mg at 2.52 Å", "spin_on_each_atom": {"HSE06": 0.306, "DD-PBE0": 0.242, "r²SCAN": 0.235, "PBEsol": 0.182, "PBEsol on the mesh": 0.169}, "spin_in_its_sphere_in_HSE06": {"s": 0.006, "p": 0.179, "d": 0.001}, "isotropic_a_MHz": {"HSE06": 61.0, "DD-PBE0": 40.1, "r²SCAN": 86.9, "PBEsol": 42.1, "PBEsol on the mesh": 39.3}, "axial_b_MHz": {"HSE06": 117, "DD-PBE0": 92.3, "r²SCAN": 87.3, "PBEsol": 68.8, "PBEsol on the mesh": 59.3}, "principal_values_in_HSE06_MHz": [295, -56.9, -54.6], "axis_of_b_in_HSE06": "-0.69 -0.21 0.69"}, {"nucleus": "³¹P", "count": 1, "place_Å": "-2.69 -1.42 2.69", "from_the_nearest_atom_with_the_most_spin_Å": 3.68, "neighbours": "3 Ga at 2.34 to 2.36 Å and 1 Zn at 2.40 Å", "spin_on_each_atom": {"HSE06": 0.139, "DD-PBE0": 0.121, "r²SCAN": 0.12, "PBEsol": 0.097, "PBEsol on the mesh": 0.085}, "spin_in_its_sphere_in_HSE06": {"s": 0.006, "p": 0.085}, "isotropic_a_MHz": {"HSE06": 90.1, "DD-PBE0": 69.9, "r²SCAN": 96.2, "PBEsol": 63.0, "PBEsol on the mesh": 55.7}, "axial_b_MHz": {"HSE06": 55.4, "DD-PBE0": 48.1, "r²SCAN": 46.2, "PBEsol": 38.1, "PBEsol on the mesh": 31.9}, "principal_values_in_HSE06_MHz": [201, 35.7, 33.6], "axis_of_b_in_HSE06": "-0.66 -0.37 0.66"}, {"nucleus": "³¹P", "count": 1, "place_Å": "2.77 -1.46 -2.77", "from_the_nearest_atom_with_the_most_spin_Å": 4.05, "neighbours": "3 Ga at 2.33 to 2.35 Å and 1 Mg at 2.48 Å", "spin_on_each_atom": {"HSE06": 0.052, "DD-PBE0": 0.049, "r²SCAN": 0.048, "PBEsol": 0.044, "PBEsol on the mesh": 0.041}, "spin_in_its_sphere_in_HSE06": {"s": 0.002, "p": 0.033}, "isotropic_a_MHz": {"HSE06": 26.2, "DD-PBE0": 19.5, "r²SCAN": 32.1, "PBEsol": 18.9, "PBEsol on the mesh": 18.5}, "axial_b_MHz": {"HSE06": 21.5, "DD-PBE0": 20.0, "r²SCAN": 19.1, "PBEsol": 17.4, "PBEsol on the mesh": 14.6}, "principal_values_in_HSE06_MHz": [69.2, 5.13, 4.24], "axis_of_b_in_HSE06": "-0.69 0.22 0.69"}, {"nucleus": "⁶⁹Ga", "count": 2, "place_Å": "-1.35 -2.80 -1.39", "from_the_nearest_atom_with_the_most_spin_Å": 2.32, "neighbours": "4 P at 2.32 to 2.37 Å", "spin_on_each_atom": {"HSE06": -0.001, "DD-PBE0": 0.001, "r²SCAN": -0.001, "PBEsol": 0.003, "PBEsol on the mesh": 0.003}, "spin_in_its_sphere_in_HSE06": {"s": -0.003, "p": -0.006, "d": 0.008}, "isotropic_a_MHz": {"HSE06": -45.6, "DD-PBE0": -34.5, "r²SCAN": -34.7, "PBEsol": -23.2, "PBEsol on the mesh": -21.7}, "axial_b_MHz": {"HSE06": -1.06, "DD-PBE0": -0.94, "r²SCAN": -1.21, "PBEsol": -0.86, "PBEsol on the mesh": -0.78}, "principal_values_in_HSE06_MHz": [-47.7, -44.9, -44.1], "axis_of_b_in_HSE06": "0.41 0.36 0.84"}, {"nucleus": "³¹P", "count": 1, "place_Å": "-5.42 -1.40 5.42", "from_the_nearest_atom_with_the_most_spin_Å": 7.54, "neighbours": "4 Ga at 2.36 to 2.37 Å", "spin_on_each_atom": {"HSE06": 0.03, "DD-PBE0": 0.03, "r²SCAN": 0.03, "PBEsol": 0.028, "PBEsol on the mesh": 0.021}, "spin_in_its_sphere_in_HSE06": {"s": 0.001, "p": 0.02}, "isotropic_a_MHz": {"HSE06": 13.9, "DD-PBE0": 11.2, "r²SCAN": 20.7, "PBEsol": 12.3, "PBEsol on the mesh": 11.6}, "axial_b_MHz": {"PBEsol": 11.5, "PBEsol on the mesh": 8.22}, "principal_values_in_HSE06_MHz": [39.9, 1.18, 0.63], "axis_of_b_in_HSE06": "-0.69 -0.24 0.69"}, {"nucleus": "³¹P", "count": 2, "place_Å": "0.02 -4.16 2.73", "from_the_nearest_atom_with_the_most_spin_Å": 3.73, "neighbours": "4 Ga at 2.35 to 2.37 Å", "spin_on_each_atom": {"HSE06": 0.029, "DD-PBE0": 0.028, "r²SCAN": 0.028, "PBEsol": 0.025, "PBEsol on the mesh": 0.023}, "spin_in_its_sphere_in_HSE06": {"s": 0.001, "p": 0.019}, "isotropic_a_MHz": {"HSE06": 8.99, "DD-PBE0": 6.87, "r²SCAN": 14.7, "PBEsol": 8.56, "PBEsol on the mesh": 7.89}, "axial_b_MHz": {"HSE06": 12.9, "DD-PBE0": 12.1, "r²SCAN": 11.7, "PBEsol": 10.6, "PBEsol on the mesh": 8.75}, "principal_values_in_HSE06_MHz": [34.7, -3.99, -3.79], "axis_of_b_in_HSE06": "-0.51 -0.49 0.70"}], "agreement_between_methods": {"about": "Each is against HSE06. The overlap is 1 − Σ|s − s′|/Σ(|s| + |s′|) over all atoms, and is 1 where their spins are the same. The counts and the mean are over the shells above that have a principal value of 5 MHz or more in HSE06, and the mean is of the changes' sizes, in the principal value whose axis lies nearest to that of HSE06's largest.", "DD-PBE0": {"overlap_of_the_atoms'_spins": 0.9, "shells_with_the_same_sign_of_a": "7 of 7", "same_strongest_shell": true, "mean_change_in_the_largest_principal_value_percent": 18}, "r²SCAN": {"overlap_of_the_atoms'_spins": 0.89, "shells_with_the_same_sign_of_a": "7 of 7", "same_strongest_shell": true, "mean_change_in_the_largest_principal_value_percent": 13}, "PBEsol": {"overlap_of_the_atoms'_spins": 0.8, "shells_with_the_same_sign_of_a": "7 of 7", "same_strongest_shell": true, "mean_change_in_the_largest_principal_value_percent": 32}}, "host_crystal": {"space_group": "F-43m", "primitive_cell_Å": ["2.7260 -2.7260 0.0000", "-2.7260 0.0000 -2.7260", "2.7260 2.7260 0.0000"], "supercell_matrix": [[-3, -6, -3], [-3, 0, 3], [-3, 0, -3]], "nearest_image_Å": 16.4}, "run_times": ["a rough start in PBEsol or PBEsol+U, an HSE06 relaxation, and the couplings in HSE06 and then in the three other methods, and in PBEsol on a mesh, in VASP (216 atoms): 12,289 s on 32 vCPUs (AMD EPYC)."]}